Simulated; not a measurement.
{"formula": "Rh2Zn", "space_group": "Cm", "property": "plasma frequency and Fermi velocity", "method": {"name": "r²SCAN", "program": "The DFT code and BoltzTraP2 26.3.1", "known_error": "In our tests on 28 metals, its plasma frequencies missed the measured ones by 13% in the median and were mostly too high, most of all in the magnets Fe and FeSn, at 1.7 and 2.6 times the measured."}, "notes": ["BoltzTraP2 interpolated the bands from 1926 irreducible k-points. The sums over the Fermi surface are at 300 K, without spin–orbit coupling. The plasma frequency is Drude's, unscreened. All electrons are taken to have one mean free path λ, which isn't calculated. Correlations that make electrons heavier are left out."], "values": {"plasma_frequency_eV": 4.58, "rms_fermi_velocity_1e5_m_per_s": 3.55, "resistivity_times_mean_free_path_1e-16_ohm_m2": 9.75, "lowest_plasma_frequency_eV": 3.05, "highest_plasma_frequency_eV": 5.97, "resistivity_times_mean_free_path_along_best_axis_1e-16_ohm_m2": 6.29, "resistivity_times_mean_free_path_along_worst_axis_1e-16_ohm_m2": 16.4}, "structure": {"cell": {"a": 9.682, "b": 2.735, "c": 6.353, "beta": 103.4}, "sites": [["Rh", "2a", 0, 0, 0], ["Rh", "2a", 0.0636, 0, 0.6103], ["Rh", "2a", 0.3401, 0, 0.6669], ["Rh", "2a", 0.6772, 0, 0.3266], ["Zn", "2a", 0.4, 0, 0.283], ["Zn", "2a", 0.721, 0, 0.9368]], "relaxed_in": "r²SCAN", "starting_structure": "a calculated one from the Alexandria database"}, "ground_state": {"method": "r²SCAN", "program": "dft", "energy_above_hull_meV_per_atom": 78, "magnetic_order": "none"}, "notes_on_the_results": {"notes": ["The plasma frequency is 5.97 eV along b, 4.23 at 24° from [101] and 3.05 along [10−1], with a root mean square of 4.58. On their own k-mesh, these sums have 0.87 states per eV and atom at the Fermi level.", "The resistivity times λ is 6.29 × 10⁻¹⁶ Ω m² along b, 11.4 at 26° from the normal to the ab plane and 16.4 at 3° from [10−1], with a harmonic mean of 9.75."]}, "run_times": {"this_property": ["r²SCAN single point with band energies (6 atoms, 576 k-points, bands at 262 k-points): 29 s on 4 vCPUs (AMD EPYC).", "r²SCAN single point with band energies, 5 runs (6 atoms, 576 k-points): from 14 s (bands at 320 k-points) to 20 s (bands at 760 k-points) on 16 vCPUs (AMD EPYC), summing to 89 s.", "BoltzTraP2, band interpolation and Boltzmann transport, 3 runs (6 atoms): from 6 s (7 bands, 262 irreducible k-points) to 22 s (8 bands, 1,926 irreducible k-points) on 4 vCPUs (AMD EPYC), summing to 35 s.", "Together these used 28 vCPU-minutes."]}}